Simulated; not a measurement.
{"property": "adsorption energy", "adsorbate": "WF6", "adsorbate_name": "tungsten hexafluoride", "adsorbate_formula": "F6W", "surface": "TiN(111), with a full layer of O in the places of the next N, and H on one O in three", "series": ["Adsorption of compounds of W on TiN(111), with a full layer of O in the places of the next N, and H on one O in three, changing the ligands", "Adsorption of the compounds MF6 on TiN(111), with a full layer of O in the places of the next N, and H on one O in three, changing the central atom M", "Adsorption of WF6 on the metals, nitrides and oxides that meet in selective deposition, changing the surface", "Adsorption of WF6 on TiN(111), changing how the surface is ended"], "definition": "The energy of the slab with one adsorbate, less those of the relaxed clean slab and the free adsorbate, so that a negative one means binding. It has no zero-point, thermal or spin–orbit term.", "method": "Plane-wave PAW DFT, with a dipole correction and Gaussian smearing of 0.2 eV, extrapolated to none. r²SCAN+rVV10 relaxed the slabs at a cutoff of 570 eV with a shifted 2×2 mesh, and their energies are single points with a shifted 3×3 mesh. rev-vdW-DF2 and vdW-DF2 each relaxed the lowest structure and its references again, with no search of its own (so a looser form may be lower in it) and with the slab scaled to its own lattice, at 510 eV (570 for vdW-DF2). The free adsorbate is in a box, at Γ with 0.01 eV of smearing. The DFT code's cutoffs are the middle of a smooth edge, and its single points have its search for lower electronic states. Its runs with the adsorbate are spin-polarised, with a free moment.", "slab": "The slab was cut from the bulk crystal, with 7 atomic layers, of which 4 are Ti. The lowest 3 are held at the bulk's places. A held layer of O covers its back. Its cell has 48 Ti, 36 N, 24 O and 4 H, and one adsorbate on one side, which is 1.08 per nm².", "search": "The learned potential PET-MAD with D3 and another learned potential proposed poses from 240 starts and 48 further moves. DFT took a few steps in 10 trials, and went on to relax 3. The search was for the whole molecule, and didn't look for its reactions, whose products may lie much lower. Starts were put in contact, so a barrier may lie between the gas and a structure here.", "known_errors": "This sort of face wasn't checked against measurements. On others r²SCAN+rVV10 mostly bound small adsorbates too strongly, with mean errors of 23% for atoms, radicals and CO on bare metals, 31% for other molecules there and 41% on bare conducting compounds. Against the RPA on its own structures, on Cu, Ru, Mo and TiN, r²SCAN+rVV10 bound molecules more strongly by 0.42 eV on average (44%, in 38 cases), and atoms and radicals by 0.45 eV (12%, in 17). rev-vdW-DF2 did so by 21% and 13%. In 70 random cases, two searches that were at least as thorough as this one differed by over 0.05 eV in five (by up to 1.2 eV, or about 50%), and in a sixth only one of them found a minimum with the molecule whole. So a lower structure is missed in a few per cent or more. In 25 cases, 1.3 to 2 times the area moved the energy by 0.02 eV on average (1%), and 0.19 at most. On ten metallic faces two more held layers moved CO's and O's energies by 0.06 eV on average (2%), and by 0.13 at most.", "notes": ["The full, ordered layer is an idealised ending."], "adsorption_energy_eV": {"r²SCAN+rVV10": -0.97, "rev-vdW-DF2": -0.77, "vdW-DF2": -0.94}, "agreement": "The 3 functionals agree on the sign. They span 0.20 eV, or 21% of r²SCAN+rVV10's value.", "log10_of_the_desorption_rate_per_s": {"about": "Only an estimate, which takes the binding energy for the barrier. Its prefactor of 1e16 per second is assumed, and could be off by two or three powers of ten. Each 0.1 eV of error in the energy is about another, and r²SCAN+rVV10 mostly binds too strongly, so the true rate is probably higher, and may lie outside the range. A reaction may come first.", "150 °C": {"r²SCAN+rVV10": 4, "range_over_the_functionals": [4, 7]}, "300 °C": {"r²SCAN+rVV10": 7, "range_over_the_functionals": [7, 9]}}, "in_r²SCAN+rVV10": {"geometry": {"about": "A bond here is a distance within 0.4 Å of the sum of two covalent radii, or 0.3 Å with H.", "binding": "No atom of it is within bonding distance of the surface. It accepts 3 hydrogen bonds.", "hydrogen_bonds_ang": [{"surface O–H···F": 1.84}, {"surface O–H···F": 1.84}, {"surface O–H···F": 1.84}], "height_of_its_lowest_F_over_the_outermost_O_ang": 2.4, "its_most_changed_bonds_free_and_adsorbed_ang": {"W–F": [[1.838, 1.895], [1.838, 1.894], [1.838, 1.894], [1.838, 1.847]]}, "largest_move_in_the_slab_but_for_H_ang": {"O": 0.04}, "shortest_distance_to_its_periodic_images_ang": 7.64}, "parts_of_the_energy_eV": {"straining_the_slab": 0.11, "straining_the_adsorbate": 0.21, "joining_the_two_in_those_shapes": -1.29}, "rVV10's_term_within_the_whole_eV": -0.27, "bader_charges_e": {"net_on_the_adsorbate's_atoms": -0.5, "at_its_closest_bonds_before_and_after": {"surface H (which had bonds to 1 O)": [0.61, 0.66], "adsorbate F (which had bonds to 1 W)": [-0.58, -0.67]}}, "dipole_of_the_free_adsorbate_debye": 0.0, "work_function_clean_and_covered_eV": [3.53, 5.34], "moments_muB": {"free_adsorbate": 0.0, "clean_slab": 0.0, "slab_with_the_adsorbate": 0.54, "of_which_on_the_adsorbate_by_hirshfeld": 0.53}, "other_relaxed_structures": [{"binding": "Its W is bonded to 1 Ti of the surface; 3 of its F are each bonded to 1 Ti of the surface. It accepts 1 hydrogen bond. Within the slab 3 Ti–N bonds opened.", "closest_bonds": ["adsorbate W (which had bonds to 6 F) to surface Ti (which had 3 N and 3 O among its neighbours), 2.54 Å", "adsorbate F (which had bonds to 1 W) to surface Ti (which had 3 N and 3 O among its neighbours), 2.10 Å"], "spin": "Unlike the main structure, this one was calculated without spin, and wasn't tested for a magnetic state.", "energy_from_the_same_zero_eV": -0.76}], "structure": {"about": "In Å, from the slab's nearest atom, with z along the outward normal.", "cell_ang": [[10.347, 0.0, 0.0], [-5.174, 8.961, 0.0], [0.0, 0.0, 31.0]], "adsorbate": ["W 0.00 -2.79 2.44", "F -0.04 -4.34 3.45", "F 0.04 -1.23 1.37", "F 1.34 -3.61 1.37", "F 1.36 -2.05 3.44", "F -1.37 -3.54 1.37", "F -1.32 -1.99 3.45"], "nearest_atoms_of_the_slab": ["H 0.00 0.00 0.00", "H 2.42 -4.20 0.00", "H -2.43 -4.20 0.00", "O 2.57 -4.28 -0.96", "O 0.00 0.18 -0.96", "O -2.57 -4.28 -0.96", "O 0.00 -2.79 -1.10", "O 0.00 -5.78 -1.07", "O 2.58 -1.30 -1.07", "O -2.58 -1.30 -1.07", "Ti -1.69 -2.72 -2.08", "Ti 0.79 -4.28 -2.09", "Ti 0.90 -1.36 -2.09"]}}, "as_the_other_functionals_relaxed_it": {"rev-vdW-DF2": {"lattice_longer_by_percent": 0.1, "distance_from_its_W_to_O_ang": 3.66}, "vdW-DF2": {"lattice_longer_by_percent": 2.5, "distance_from_its_W_to_O_ang": 3.7}}, "orbital_levels_from_the_vacuum_eV": {"about": "An empty level within 1.2 eV of the vacuum is left out.", "r²SCAN+rVV10": {"free_adsorbate": {"highest_filled": -11.17, "lowest_empty": -5.23}}}, "runs_below": "They are those on the slab with its adsorbate, and any that ran out of memory. The references' had like inputs, and are left out with their warnings. The first steps were stopped after six on purpose, which the DFT code can call a failure.", "run_times": ["relaxations with a learned potential, and not DFT (119 atoms): 71 s on one shared H100.", "search for poses with the learned potential PET-MAD-S 1.6.0 and D3 (119 atoms): 1,104 s on 16 vCPUs (AMD EPYC).", "r²SCAN+rVV10 first steps from several poses in the DFT code, 3 runs (119 atoms): 575 to 1,307 s each on 8 vCPUs (AMD EPYC).", "r²SCAN+rVV10 relaxation, 3 runs (119 atoms): 163 to 788 s each on 8 vCPUs (AMD EPYC, Intel Xeon).", "r²SCAN+rVV10 single point (119 atoms): 2,162 s on 16 vCPUs (Intel Xeon).", "run in the DFT code that needed more memory: 985 s on 16 vCPUs (AMD EPYC).", "r²SCAN+rVV10 single point (119 atoms): 591 s on 32 vCPUs (AMD EPYC).", "r²SCAN+rVV10 single point (119 atoms): 1,251 s on 8 vCPUs (AMD EPYC).", "run in the DFT code that needed more memory, 2 runs: 186 to 444 s each on 8 vCPUs (AMD EPYC).", "rev-vdW-DF2 relaxation (119 atoms): 553 s on 8 vCPUs (AMD EPYC).", "rev-vdW-DF2 single point (119 atoms): 486 s on 16 vCPUs (AMD EPYC).", "vdW-DF2 relaxation (119 atoms): 344 s on 16 vCPUs (AMD EPYC).", "vdW-DF2 single point (119 atoms): 535 s on 16 vCPUs (AMD EPYC)."]}